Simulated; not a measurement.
{"formula": "Nb3Ru", "space_group": "Cmcm", "property": "electric field gradients and quadrupole couplings", "method": {"name": "r²SCAN", "program": "dft", "known_error": "In our tests on 74 crystals, 83 quadrupole couplings of various elements lay typically 10% from the measured ones, and within 25% four times in five, though small ones can be far off."}, "notes": ["The gradients are for atoms at rest. Vzz is the tensor's principal value of largest size. A coupling is the size of eQVzz/h, for the isotope's tabulated quadrupole moment Q (Stone, IAEA, INDC(NDS)-0833, 2021). A site's number counts its element's sites in the structure's order."], "caution": "Some of these results are doubtful; see the notes after them.", "values": {"sites": {"Nb1": {"Vzz_1e21_V_per_m2": 2.54, "asymmetry": 0.15, "Vzz_axis": "along a", "isotope": "93Nb", "quadrupole_coupling_size_MHz": 19.6, "highest_NQR_line_MHz": 3.27}, "Nb2": {"Vzz_1e21_V_per_m2": 2.03, "asymmetry": 0.15, "Vzz_axis": "towards a neighbouring Nb", "isotope": "93Nb", "quadrupole_coupling_size_MHz": 15.7, "highest_NQR_line_MHz": 2.62}, "Ru": {"Vzz_1e21_V_per_m2": -4.21, "asymmetry": 0.02, "isotope": "101Ru", "quadrupole_coupling_size_MHz": 46.8, "highest_NQR_line_MHz": 14.0}}}, "structure": {"cell": {"a": 6.453, "b": 9.105, "c": 4.556}, "sites": [["Nb", "4c", 0, 0.1245, 0.25], ["Nb", "8g", 0.2478, 0.3754, 0.25], ["Ru", "4c", 0, 0.6254, 0.25]], "relaxed_in": "r²SCAN", "starting_structure": "a calculated one from the Alexandria database"}, "ground_state": {"method": "r²SCAN", "program": "dft", "energy_above_hull_meV_per_atom": 14, "magnetic_order": "none"}, "notes_on_the_results": {"notes": ["By Löwdin's projections, Nb1's d orbitals hold 4.45 electrons, and dxy + dx²−y² − (dxz + dyz)/2 − dz² is −0.01, with z along the axis of Vzz; Nb2's d orbitals hold 4.22 electrons, and dxy + dx²−y² − (dxz + dyz)/2 − dz² is −0.14, with z along the axis of Vzz. These counts move charge from anions to cations, so they compare only between sites with like neighbours, and to about 0.03 electron. A positive imbalance makes Vzz more positive, but uneven p orbitals, which aren't counted, often outweigh it.", "At Ru, a coarser mesh of k-points may change the gradient by up to a quarter, or by 0.04 × 10²¹ V/m² where it is small.", "The remaining notes are on the crystal's structure and ground state.", "The crystal lies 14 meV per atom above another structure of this formula, one from OQMD in space group P4/mmm."]}, "run_times": {"this_property": ["r²SCAN single point with electric field gradients, 2 runs (8 atoms): 8 s (1,400 k-points) and 20 s (3,042 k-points) on 16 vCPUs (AMD EPYC).", "r²SCAN single point (8 atoms, 672 k-points): 53 s on 4 vCPUs (Intel Xeon).", "Together these used 11 vCPU-minutes."]}}